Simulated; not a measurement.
{"formula": "BaYZn3CoO7", "space_group": "Cmc2_1", "property": "infrared spectrum", "method": {"name": "r²SCAN+U (U = 2.3 eV on Co), from the harmonic vibrations at Γ and the Born charges, with those charges from Berry phases, and with the electronic permittivity in HSE06", "program": "dft", "known_error": "In our tests of r²SCAN on 200 measured infrared and Raman lines of 41 crystals, half of the frequencies were within 1.6% and nine in ten within 7%, soft ones worst, but no intensity was compared with a measurement; none of those tests was on a magnet."}, "notes": ["In our tests HSE06's electronic permittivity was 5% below the measured one in MnO, and 7 to 25% below PBEsol+U's in four oxides.", "By symmetry, the optical modes are 16A2, seen in Raman spectra alone; and 22A1 + 15B1 + 22B2, seen in both Raman and infrared spectra.", "Only a few kinds of bond are examined in naming a mode's motion, so it may also stretch others.", "The lines are at their harmonic, transverse frequencies, and a negative one is imaginary. Stability away from Γ wasn't calculated. Intensities are areas, averaged over directions and for a mole of the formula as it's written. A relative one has the largest as 100, and is null where symmetry forbids the line. Brackets give the direction of the field that is absorbed. Only the main shares of the kinetic energy are given.", "The remaining notes are on the crystal's structure and ground state.", "In our tests on oxides, the gap in r²SCAN with a U missed measured ones by 0.5 eV on average, and was about as often too wide as too narrow.", "r²SCAN+U can choose the wrong magnetic order, or give one to a crystal that really has none.", "With a U, an order of the d orbitals can distort a crystal far more than it really does."], "caution": "Some of these results are doubtful; see the notes after them.", "values": {"infrared_active_lines": 59, "strongest_line_cm-1": null, "as_calculated_for_the_unstable_structure": {"strongest_line_cm-1": 422, "its_intensity_km_per_mol": 1150, "total_intensity_km_per_mol": 8687, "highest_polar_longitudinal_frequency_cm-1": 678, "lines": [{"frequency_cm-1": -46, "symmetry": "B1 (∥ a)", "relative_intensity": 8, "raman_active": true, "kinetic_energy": "O 74%"}, {"frequency_cm-1": 14, "symmetry": "A2", "relative_intensity": null, "raman_active": true, "kinetic_energy": "Ba 65%, O 26%"}, {"frequency_cm-1": 40, "symmetry": "A1 (∥ c)", "relative_intensity": 2, "raman_active": true, "kinetic_energy": "O 35%, Ba 33%, Zn 28%"}, {"frequency_cm-1": 45, "symmetry": "A2", "relative_intensity": null, "raman_active": true, "kinetic_energy": "O 55%, Zn 33%"}, {"frequency_cm-1": 50, "symmetry": "B1 (∥ a)", "relative_intensity": 2, "raman_active": true, "kinetic_energy": "O 78%"}, {"frequency_cm-1": 68, "symmetry": "B1 (∥ a)", "relative_intensity": 10, "raman_active": true, "kinetic_energy": "Ba 43%, O 32%, Zn 23%"}, {"frequency_cm-1": 70, "symmetry": "B2 (∥ b)", "relative_intensity": 1, "raman_active": true, "kinetic_energy": "Ba 77%"}, {"frequency_cm-1": 71, "symmetry": "A1 (∥ c)", "relative_intensity": 0, "raman_active": true, "kinetic_energy": "Ba 59%"}, {"frequency_cm-1": 73, "symmetry": "A2", "relative_intensity": null, "raman_active": true, "kinetic_energy": "Co 36%, O 25%, Y 19%"}, {"frequency_cm-1": 76, "symmetry": "B2 (∥ b)", "relative_intensity": 1, "raman_active": true, "kinetic_energy": "O 67%, Ba 19%"}, {"frequency_cm-1": 77, "symmetry": "A1 (∥ c)", "relative_intensity": 14, "raman_active": true, "kinetic_energy": "Ba 69%"}, {"frequency_cm-1": 80, "symmetry": "B2 (∥ b)", "relative_intensity": 6, "raman_active": true, "kinetic_energy": "Ba 63%, O 21%"}, {"frequency_cm-1": 88, "symmetry": "A2", "relative_intensity": null, "raman_active": true, "kinetic_energy": "O 48%, Zn 29%, Ba 17%"}, {"frequency_cm-1": 100, "symmetry": "A1 (∥ c)", "relative_intensity": 1, "raman_active": true, "kinetic_energy": "Zn 35%, Co 29%, O 22%"}, {"frequency_cm-1": 101, "symmetry": "A2", "relative_intensity": null, "raman_active": true, "kinetic_energy": "Zn 70%, O 21%"}, {"frequency_cm-1": 107, "symmetry": "A1 (∥ c)", "relative_intensity": 0, "raman_active": true, "kinetic_energy": "Zn 67%, Y 15%"}, {"frequency_cm-1": 113, "symmetry": "B1 (∥ a)", "relative_intensity": 0, "raman_active": true, "kinetic_energy": "Zn 56%, O 19%, Y 19%"}, {"frequency_cm-1": 118, "symmetry": "A2", "relative_intensity": null, "raman_active": true, "kinetic_energy": "Zn 67%, O 30%"}, {"frequency_cm-1": 118, "symmetry": "B2 (∥ b)", "relative_intensity": 0, "raman_active": true, "kinetic_energy": "Zn 49%, Y 27%"}, {"frequency_cm-1": 128, "symmetry": "B2 (∥ b)", "relative_intensity": 0, "raman_active": true, "kinetic_energy": "Zn 34%, Co 33%, Y 16%"}, {"frequency_cm-1": 129, "symmetry": "B1 (∥ a)", "relative_intensity": 0, "raman_active": true, "kinetic_energy": "Zn 75%"}, {"frequency_cm-1": 137, "symmetry": "B1 (∥ a)", "relative_intensity": 0, "raman_active": true, "kinetic_energy": "Zn 55%, O 38%"}, {"frequency_cm-1": 141, "symmetry": "B2 (∥ b)", "relative_intensity": 2, "raman_active": true, "kinetic_energy": "Zn 78%"}, {"frequency_cm-1": 146, "symmetry": "A2", "relative_intensity": null, "raman_active": true, "kinetic_energy": "O 65%, Zn 30%"}, {"frequency_cm-1": 155, "symmetry": "A1 (∥ c)", "relative_intensity": 0, "raman_active": true, "kinetic_energy": "O 49%, Zn 38%"}, {"frequency_cm-1": 167, "symmetry": "A1 (∥ c)", "relative_intensity": 3, "raman_active": true, "kinetic_energy": "Y 35%, Co 33%, O 20%"}, {"frequency_cm-1": 168, "symmetry": "B2 (∥ b)", "relative_intensity": 0, "raman_active": true, "kinetic_energy": "Zn 87%"}, {"frequency_cm-1": 169, "symmetry": "B1 (∥ a)", "relative_intensity": 28, "raman_active": true, "kinetic_energy": "Co 40%, O 33%, Zn 20%"}, {"frequency_cm-1": 177, "symmetry": "A2", "relative_intensity": null, "raman_active": true, "kinetic_energy": "O 64%, Zn 18%, Y 15%"}, {"frequency_cm-1": 187, "symmetry": "A1 (∥ c)", "relative_intensity": 2, "raman_active": true, "kinetic_energy": "O 50%, Zn 28%"}, {"frequency_cm-1": 199, "symmetry": "B2 (∥ b)", "relative_intensity": 1, "raman_active": true, "kinetic_energy": "Y 50%, Co 21%, O 16%"}, {"frequency_cm-1": 209, "symmetry": "B2 (∥ b)", "relative_intensity": 15, "raman_active": true, "kinetic_energy": "O 33%, Co 27%, Zn 26%"}, {"frequency_cm-1": 213, "symmetry": "B1 (∥ a)", "relative_intensity": 48, "raman_active": true, "kinetic_energy": "O 48%, Zn 28%, Y 16%"}, {"frequency_cm-1": 217, "symmetry": "A2", "relative_intensity": null, "raman_active": true, "kinetic_energy": "Zn 41%, Co 37%, O 19%"}, {"frequency_cm-1": 229, "symmetry": "A1 (∥ c)", "relative_intensity": 61, "raman_active": true, "kinetic_energy": "O 65%, Zn 21%"}, {"frequency_cm-1": 232, "symmetry": "B2 (∥ b)", "relative_intensity": 32, "raman_active": true, "kinetic_energy": "Y 38%, Zn 32%, O 30%"}, {"frequency_cm-1": 246, "symmetry": "A1 (∥ c)", "relative_intensity": 6, "raman_active": true, "kinetic_energy": "Zn 70%, Y 25%"}, {"frequency_cm-1": 254, "symmetry": "A1 (∥ c)", "relative_intensity": 0, "raman_active": true, "kinetic_energy": "Zn 40%, Co 31%, Y 19%"}, {"frequency_cm-1": 255, "symmetry": "A2", "relative_intensity": null, "raman_active": true, "kinetic_energy": "Y 43%, Zn 38%"}, {"frequency_cm-1": 256, "symmetry": "B1 (∥ a)", "relative_intensity": 2, "raman_active": true, "kinetic_energy": "Zn 44%, Y 38%"}, {"frequency_cm-1": 257, "symmetry": "A1 (∥ c)", "relative_intensity": 4, "raman_active": true, "kinetic_energy": "Zn 48%, Y 27%"}, {"frequency_cm-1": 270, "symmetry": "B2 (∥ b)", "relative_intensity": 0, "raman_active": true, "kinetic_energy": "Zn 69%, Co 18%"}, {"frequency_cm-1": 297, "symmetry": "A1 (∥ c)", "relative_intensity": 0, "raman_active": true, "kinetic_energy": "O 61%, Co 21%, Zn 16%"}, {"frequency_cm-1": 299, "symmetry": "B2 (∥ b)", "relative_intensity": 6, "raman_active": true, "kinetic_energy": "O 55%, Zn 20%, Co 19%"}, {"frequency_cm-1": 311, "symmetry": "B2 (∥ b)", "relative_intensity": 4, "raman_active": true, "kinetic_energy": "O 80%"}, {"frequency_cm-1": 403, "symmetry": "A1 (∥ c)", "relative_intensity": 46, "raman_active": true, "kinetic_energy": "O 89%", "motion": "stretches Zn–O"}, {"frequency_cm-1": 422, "symmetry": "A2", "relative_intensity": null, "raman_active": true, "kinetic_energy": "O 88%", "motion": "stretches Zn–O"}, {"frequency_cm-1": 422, "symmetry": "B1 (∥ a)", "relative_intensity": 100, "raman_active": true, "kinetic_energy": "O 85%", "motion": "stretches Zn–O"}, {"frequency_cm-1": 424, "symmetry": "A1 (∥ c)", "relative_intensity": 58, "raman_active": true, "kinetic_energy": "O 89%", "motion": "stretches Zn–O"}, {"frequency_cm-1": 428, "symmetry": "B2 (∥ b)", "relative_intensity": 66, "raman_active": true, "kinetic_energy": "O 87%", "motion": "stretches Zn–O"}, {"frequency_cm-1": 434, "symmetry": "B2 (∥ b)", "relative_intensity": 2, "raman_active": true, "kinetic_energy": "O 94%", "motion": "stretches Zn–O"}, {"frequency_cm-1": 435, "symmetry": "A2", "relative_intensity": null, "raman_active": true, "kinetic_energy": "O 90%", "motion": "stretches Zn–O"}, {"frequency_cm-1": 438, "symmetry": "B1 (∥ a)", "relative_intensity": 0, "raman_active": true, "kinetic_energy": "O 93%", "motion": "stretches Zn–O"}, {"frequency_cm-1": 442, "symmetry": "A1 (∥ c)", "relative_intensity": 12, "raman_active": true, "kinetic_energy": "O 89%", "motion": "stretches Zn–O"}, {"frequency_cm-1": 473, "symmetry": "A2", "relative_intensity": null, "raman_active": true, "kinetic_energy": "O 88%"}, {"frequency_cm-1": 488, "symmetry": "B1 (∥ a)", "relative_intensity": 0, "raman_active": true, "kinetic_energy": "O 89%"}, {"frequency_cm-1": 496, "symmetry": "B2 (∥ b)", "relative_intensity": 9, "raman_active": true, "kinetic_energy": "O 90%", "motion": "stretches Zn–O"}, {"frequency_cm-1": 505, "symmetry": "A1 (∥ c)", "relative_intensity": 1, "raman_active": true, "kinetic_energy": "O 88%", "motion": "stretches Zn–O"}, {"frequency_cm-1": 506, "symmetry": "B1 (∥ a)", "relative_intensity": 67, "raman_active": true, "kinetic_energy": "O 91%", "motion": "stretches Zn–O and Co–O"}, {"frequency_cm-1": 508, "symmetry": "A2", "relative_intensity": null, "raman_active": true, "kinetic_energy": "O 89%", "motion": "stretches Zn–O"}, {"frequency_cm-1": 511, "symmetry": "B2 (∥ b)", "relative_intensity": 30, "raman_active": true, "kinetic_energy": "O 90%", "motion": "stretches Zn–O"}, {"frequency_cm-1": 521, "symmetry": "B1 (∥ a)", "relative_intensity": 9, "raman_active": true, "kinetic_energy": "O 86%", "motion": "stretches Zn–O"}, {"frequency_cm-1": 521, "symmetry": "A2", "relative_intensity": null, "raman_active": true, "kinetic_energy": "O 86%", "motion": "stretches Zn–O"}, {"frequency_cm-1": 523, "symmetry": "A1 (∥ c)", "relative_intensity": 1, "raman_active": true, "kinetic_energy": "O 92%", "motion": "stretches Co–O and Zn–O"}, {"frequency_cm-1": 545, "symmetry": "B2 (∥ b)", "relative_intensity": 37, "raman_active": true, "kinetic_energy": "O 88%", "motion": "stretches Zn–O and Co–O"}, {"frequency_cm-1": 566, "symmetry": "B2 (∥ b)", "relative_intensity": 19, "raman_active": true, "kinetic_energy": "O 91%", "motion": "stretches Zn–O"}, {"frequency_cm-1": 567, "symmetry": "A1 (∥ c)", "relative_intensity": 1, "raman_active": true, "kinetic_energy": "O 89%", "motion": "stretches Zn–O"}, {"frequency_cm-1": 579, "symmetry": "B1 (∥ a)", "relative_intensity": 0, "raman_active": true, "kinetic_energy": "O 97%", "motion": "stretches Zn–O"}, {"frequency_cm-1": 586, "symmetry": "A2", "relative_intensity": null, "raman_active": true, "kinetic_energy": "O 97%", "motion": "stretches Zn–O"}, {"frequency_cm-1": 603, "symmetry": "B2 (∥ b)", "relative_intensity": 16, "raman_active": true, "kinetic_energy": "O 85%", "motion": "stretches Co–O and Zn–O"}, {"frequency_cm-1": 605, "symmetry": "A1 (∥ c)", "relative_intensity": 6, "raman_active": true, "kinetic_energy": "O 91%"}, {"frequency_cm-1": 611, "symmetry": "A1 (∥ c)", "relative_intensity": 2, "raman_active": true, "kinetic_energy": "O 93%", "motion": "stretches Zn–O"}, {"frequency_cm-1": 622, "symmetry": "B2 (∥ b)", "relative_intensity": 5, "raman_active": true, "kinetic_energy": "O 91%", "motion": "stretches Co–O and Zn–O"}, {"frequency_cm-1": 656, "symmetry": "A1 (∥ c)", "relative_intensity": 3, "raman_active": true, "kinetic_energy": "O 98%", "motion": "stretches Co–O"}, {"frequency_cm-1": 668, "symmetry": "B2 (∥ b)", "relative_intensity": 0, "raman_active": true, "kinetic_energy": "O 98%", "motion": "stretches Co–O"}]}}, "structure": {"cell": {"a": 6.314, "b": 11.074, "c": 10.251}, "sites": [["Ba", "4a", 0, 0.1833, 0], ["Y", "4a", 0, 0.1688, 0.3518], ["Zn", "4a", 0, 0.3297, 0.6714], ["Zn", "8b", 0.2416, 0.0819, 0.6696], ["Co", "4a", 0, 0.4991, 0.9223], ["O", "4a", 0, 0.0155, 0.2118], ["O", "4a", 0, 0.3429, 0.477], ["O", "4a", 0, 0.4997, 0.7357], ["O", "8b", 0.2305, 0.4073, 0.9769], ["O", "8b", 0.2455, 0.252, 0.224]], "relaxed_in": "r²SCAN+U (U = 2.3 eV on Co)", "starting_structure": "a calculated one from the Materials Project"}, "ground_state": {"method": "r²SCAN+U", "program": "dft", "energy_above_hull_meV_per_atom": 14, "magnetic_order": "antiferromagnetic"}, "notes_on_the_results": {"notes": ["No line or strength counts as a value, since the structure is unstable.", "The Born charges, as means over directions and each element's atoms, are 2.71 for Ba, 4.11 for Y, 2.04 for Zn, 2.98 for Co and −2.27 for O. A line's dipole needn't follow from the mean Born charges, since their principal values run from −3.28 to −1.58 for O.", "An imaginary frequency means that in r²SCAN+U the crystal would distort along that vibration. Moving the atoms along the vibration at 46i cm⁻¹ would lower the space group to Cc.", "The remaining notes are on the crystal's structure and ground state.", "The crystal's relaxation began in space group P6_3mc with 26 atoms in the primitive cell, and didn't keep that symmetry."]}, "run_times": {"this_property": ["r²SCAN+U finite-difference Γ-point phonons with their ground state (52 atoms, 24 k-points, spin-polarised): 41 min on 16 vCPUs (Intel Xeon).", "r²SCAN+U single point with Berry-phase polarisation, 47 runs (52 atoms, 45 k-points, spin-polarised): 45 s to 5.1 min each on 16 vCPUs, summing to 1.8 h.", "HSE06 single point (52 atoms, 12 k-points, spin-polarised): 41 min on 16 vCPUs (Intel Xeon).", "HSE06 DFPT permittivity and Born charges with their ground state (52 atoms, 12 k-points, spin-polarised): 4.7 h on 32 vCPUs (Intel Xeon).", "Together these used 199 vCPU-hours."]}}